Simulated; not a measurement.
{"property": "binding energies and charge levels of a defect pair", "host": "In₀.₅Ga₀.₅As, with In and Ga in alternate (001) planes (the real alloy is mostly random)", "formula": "InGaAs2", "space_group": "P-4m2", "defect": "Si on a site of In next to Zn on a site of Ga", "symbol": "Si_In–Zn_Ga", "method": "The defects' values and the gaps are calculated by DFT, and not measured. The main ones are the hybrid HSE06's, with r²SCAN's beside them where those were obtained. The program is the DFT code, a plane-wave PAW code, at 420 eV, with one mean-value k-point in each supercell. In every functional the cell is held at r²SCAN's lattice, and the host's sites and the distances between them are r²SCAN's. At each charge r²SCAN relaxed many starts in the small cell (sites, bonds made or broken, spins and random moves), and the best of those in the main cell. HSE06 then relaxed the best few at the charges that might be stable, with further starts where a carrier might settle on one atom. In the main cell the lowest states' energies add r²SCAN's change from that k-point to a 2×2×2 mesh. Charged cells have Kumagai and Oba's correction (Phys. Rev. B 89, 195205), by our own code, with the static permittivity. Band edges are the perfect crystal's in the same functional, a hybrid's from a coarse mesh plus r²SCAN's change to a fine one, and they aren't shifted to the measured gap. As a check of the size, r²SCAN's lowest structures were relaxed again in the large cell. There is no spin–orbit coupling, dispersion term or vibrational energy. Each run's spin is collinear and fixed. Open shells with no net spin were tried only on dangling bonds in a covalent crystal, or where some moments had turned over by themselves. Holes on separate anions were mostly tried only with parallel spins, so their net spin is undecided.", "known_error": "Against 60 measured levels of pairs, most of them in Si and none a deep one in an oxide, this method's HSE06 missed by 0.09 eV on average and by at most 0.42, so close levels or spins may be in the wrong order, and 14 of the 60 came out metastable or at or beyond a band's edge. Against 18 measured binding energies HSE06 missed by 0.21 eV on average and by at most 0.74, nearly always binding too strongly. Other functionals' values weren't checked against measurements. Levels in wide-gap oxides and nitrides are probably less sure, since they move with the share of exact exchange. The large cell moved about 95% of r²SCAN's levels and bindings by 0.09 eV or less, though it tends to move a layered host's further. Searching 61 defects again, with three times the random moves, found a lower state in HSE06 for 5 of them, by 0.2 to 0.5 eV, and at 7 of 183 stable charges.", "definitions": "The two parts are nearest neighbours of their kinds of site, and an interstitial lies beside its partner or on an atom beside it. A binding energy is the separate parts' energy less the pair's, so it's positive where they attract. At a fixed charge the parts share it in the cheapest way that their counted states allow, which may leave a hole (h⁺) or an electron (e⁻) to the crystal. At a given Fermi level each has its own stable charge, and electrons come and go at that level. A neutral defect is the lowest of its neutral state and its charged ones with their carriers given to the crystal, at the band's edge or self-trapped. Each charge has the lowest sites, shape and spin that were found for it, so a level may join states on unlike sites. Levels are thermodynamic. Stable charges, structures and unlabelled values are HSE06's. A level at or just beyond an edge is of a localised state, and may lie inside the real gap, above all where HSE06's is too narrow. Another functional's values are for the same charges, from its own valence band, and may lie outside its own gap. They're left out where no such state was obtained in it, or its lowest isn't counted. A state isn't counted if a carrier has over 30% of its weight spread on the far half of the atoms, so shallow, hydrogen-like levels are missing, and such a donor or acceptor shows as charged across the gap. Nor is one in which the host breaks down at an extreme charge, by joining its anions with more holes than the parts bring or by further atoms leaving their sites, though most that have a milder charge's shape do count, as do most pairs with v_O at +2. Such states weren't searched in full. A state's energy is its cell's less the perfect cell's, with its electrons exchanged at the valence band's top and no reservoir for its atoms. Its nearest atoms are in Å from its middle. An atom's moment is the spin in its share of the cell, which can be a neighbour's dangling bond's. A small v is a vacancy.", "notes_with_values_in_HSE06_unless_they_name_another_method": [], "band_gap_eV": {"HSE06": 0.63, "r2SCAN": 0.29}, "binding_energies": {"at_fixed_charge": [{"reaction": "Si_In(+1) + Zn_Ga(-1) → Si_In–Zn_Ga(0)", "binding_eV": {"HSE06": 0.29, "r2SCAN": 0.28, "r2SCAN_in_the_large_cell": 0.28}}], "by_fermi_level_in_HSE06": [{"fermi_level": "the valence band's top", "reaction": "Si_In(+1) + Zn_Ga(-1) → Si_In–Zn_Ga(0)", "binding_eV": {"HSE06": 0.29}}, {"fermi_level": "mid-gap", "reaction": "Si_In(+1) + Zn_Ga(-1) → Si_In–Zn_Ga(0)", "binding_eV": {"HSE06": 0.29}}, {"fermi_level": "the conduction band's bottom", "reaction": "Si_In(+1) + Zn_Ga(-1) → Si_In–Zn_Ga(0)", "binding_eV": {"HSE06": 0.29}}], "between_neutral_defects_in_HSE06": {"binding_eV": {"HSE06": 0.92}, "with_their_carriers_in_the_crystal": ["Si_In(+1)", "Zn_Ga(-1)"]}}, "stable_charges_in_HSE06": [0], "charge_transition_levels": [], "parts_alone": {"Si_In": {"stable_charges_in_HSE06": [1], "charge_transition_levels": []}, "Zn_Ga": {"stable_charges_in_HSE06": [-1], "charge_transition_levels": []}}, "states": [{"method": "HSE06, with r²SCAN's change to the finer mesh in its energy", "charge": 0, "stable_for_fermi_levels_eV": [0.0, 0.63], "net_spin_μB": 0, "structure": "One Si lies on a 4-fold site of In, with 4 As at 2.38 to 2.42 Å. One Zn lies on a 4-fold site of Ga, with 4 As at 2.47 to 2.55 Å. Those two atoms are 4.13 Å apart.", "energy_eV": {"HSE06": 5430.679}, "of_which_Kumagai_Oba_correction_eV": 0, "nearest_atoms": ["Si 1.05 1.01 -1.46", "Zn -1.05 -1.01 1.46", "As 1.03 -0.87 0.00", "As 2.96 1.03 -2.93", "As 1.03 2.94 0.00", "As -0.89 1.02 -2.90", "As -1.05 1.02 2.86", "As -3.14 -1.06 0.15", "As -1.03 -3.10 2.82"]}], "search": {"charges_tried": [-2, -1, 0, 1, 2], "r2SCAN_relaxations_in_the_small_cell": 277, "r2SCAN_relaxations_in_the_main_cell": 13, "HSE06_relaxations": 1}, "host_crystal": {"lattice": "relaxed in r²SCAN", "primitive_cell_Å": ["4.1527 0.0000 0.0000", "0.0000 4.1527 0.0000", "0.0000 0.0000 5.9236"], "atoms_Å": ["In 0.0000 0.0000 0.0000", "Ga 2.0764 2.0764 2.9618", "As 0.0000 2.0764 1.5987", "As 2.0764 0.0000 4.3249"], "static_permittivity_in_r2SCAN_xx_yy_zz": [13.7, 13.7, 13.3], "supercells": {"small": {"atoms": 64, "nearest_image_Å": 11.7}, "main": {"atoms": 216, "nearest_image_Å": 17.6, "matrix": [[3, -3, 0], [3, 3, 0], [0, 0, 3]], "k_point": [0.23, -0.23, -0.25]}, "large": {"atoms": 408, "nearest_image_Å": 24.2}}}, "run_times": ["search of many r²SCAN relaxations, four at a time, in the small cell, 9 runs (64 atoms): 1,554 to 3,474 s each on 16 vCPUs (AMD EPYC).", "r²SCAN relaxation, in the main cell, 14 runs: 7 to 21 s each on one H100.", "HSE06 band edges, in the primitive cell (4 atoms): 13 s on 32 vCPUs (AMD EPYC).", "r²SCAN band edges, in the primitive cell, 2 runs (4 atoms): 5 to 14 s each on 32 vCPUs (AMD EPYC).", "HSE06 relaxation, in the main cell, 2 runs: 20 to 21 s each on one H100.", "r²SCAN single point, in the main cell on 2×2×2 k-points, 6 runs: 12 to 13 s each on one H100.", "r²SCAN single point, in the main cell: 6 s on one H100.", "r²SCAN relaxation, in the large cell, 2 runs: 15 to 17 s each on one H100."]}